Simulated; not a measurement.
{"formula": "LiCeOSe", "space_group": "P4/nmm", "property": "relaxed structure and formation energy", "method": {"name": "r²SCAN", "program": "dft", "known_error": "On compounds other than oxides and halides in our tests, it missed measured formation enthalpies by 0.06 eV per atom and volumes by 1.6% on average. Its competing phases and elements may have used any of our builds. Put on one zero, their energies agreed within 0.13 meV per atom in nine of ten, but about one magnetic run in fifty ended in another state."}, "notes": ["A learned potential took the relaxation's first steps, and DFT finished it. No distortion of lower symmetry was looked for, except any that an order of spins or orbitals brings, so the crystal may be unstable against one.", "The hull is built from a list of measured and predicted phases of these elements, in the same method. Most of those were relaxed by a learned potential and then loosely by DFT, which in a few left the potential's cell as it was.", "The formation energy is relative to bcc Li, fcc Ce, O₂ molecules and trigonal Se.", "Our list of phases has no other structure of this formula, so none was compared.", "r²SCAN leaves the 4f electron of trivalent Ce at the Fermi level, which can make an insulator a metal. A partly filled 4f shell has several states in r²SCAN, and a calculation can end in one that is up to 0.1 eV per atom above the lowest.", "Its gap is called direct or indirect in the zone of the magnetic cell, which is twice as large as the crystal's primitive cell and folds its bands.", "Beside the open 4f shell of trivalent Ce, Eu or Yb, the gap in r²SCAN usually opens at the 4f levels, and was 4 to 8 times too narrow in our tests on five oxides.", "r²SCAN can choose the wrong magnetic order, or give one to a crystal that really has none.", "The moment on Ce is the spin alone, without the orbital moment, which opposes the spin and is usually larger."], "caution": "Some of these results are doubtful; see the notes after them.", "values": {"formation_energy_eV_per_atom": -2.631, "energy_above_hull_meV_per_atom": 0, "cohesive_energy_eV_per_atom": 5.36, "band_gap_eV": 0.69, "gap_is_direct": true, "least_direct_gap_eV": 0.69, "density_g_per_cm3": 5.42, "volume_Å3_per_atom": 18.53, "magnetic_order": "antiferromagnetic", "kind_of_order_is_decided_in_this_method": false, "net_moment_μB_per_formula_unit": 0.0, "dimensions_of_bonding": 3, "is_polar": false, "nearest_neighbours_Å": {"Ce–O": 2.35, "Li–Se": 2.55}, "neighbours": {"Li": "4 Se at 2.55 Å [LiSe₄ tetrahedron, angles 105 to 112°]", "Ce": "4 O at 2.35 Å and 4 Se at 3.36 Å", "O": "4 Ce at 2.35 Å", "Se": "4 Li at 2.55 Å and 4 Ce at 3.36 Å"}, "shortest_distances_of_other_pairs_Å": {"Li–Li": 2.87, "Ce–Ce": 3.74, "Li–Ce": 3.88}, "lowest_mixture_of_other_formulas": [{"formula": "Ce2O2Se", "space_group": "P-3m1", "share_of_atoms": 0.625, "formation_energy_eV_per_atom": -3.317, "structure_is_from": "the Materials Project"}, {"formula": "Li2Se", "space_group": "Fm-3m", "share_of_atoms": 0.375, "formation_energy_eV_per_atom": -1.429, "structure_is_from": "the Materials Project"}], "energy_above_that_mixture_meV_per_atom": -22}, "structure": {"origin_choice": 2, "cell": {"a": 4.055, "c": 9.016}, "sites": [["Li", "2a", 0.75, 0.25, 0], ["Ce", "2c", 0.25, 0.25, 0.3672], ["O", "2b", 0.75, 0.25, 0.5], ["Se", "2c", 0.25, 0.25, 0.8282]], "relaxed_in": "r²SCAN", "before_relaxation": {"source": "a calculated one from the Open Quantum Materials Database", "space_group": "P4/nmm", "origin_choice": 2, "cell": {"a": 4.082, "c": 9.063}, "sites": [["Li", "2a", 0.75, 0.25, 0], ["Ce", "2c", 0.25, 0.25, 0.3648], ["O", "2b", 0.75, 0.25, 0.5], ["Se", "2c", 0.25, 0.25, 0.8307]]}}, "notes_on_the_results": {"notes": ["Through its 4 Se, Li shares edges with 4 Li and 4 Ce, and corners with 4 Li (Li–Se–Li 105°) and 8 Ce. Through its 4 O and 4 Se, Ce shares faces with 4 Ce, edges with 4 Li and 4 Ce, and corners with 8 Li and 4 Ce.", "The relaxed crystal is itself among the listed phases, one from OQMD.", "The magnetic order is undecided, since the states that were compared may fill their orbitals differently.", "In its magnetic order, a distortion shifts atoms by up to 0.01 Å, which is averaged out in the structure that is given. Before that averaging, Ce has 4 O (1 at 2.34 and 3 at 2.36 Å)."]}, "run_times": {"relaxation_and_ground_state": ["The learned potential PET-MAD, first guess at the structure, which DFT may not use (8 atoms): 11 s on 4 vCPUs (Intel Xeon).", "r²SCAN single point, 10 runs (spin-polarised): from 10 s (8 atoms, 108 k-points, light settings) to 2.4 min (16 atoms, 54 k-points, light settings) on 4 vCPUs (AMD EPYC), summing to 6.1 min.", "r²SCAN single point, 2 runs (spin-polarised): 45 s (32 atoms, 32 k-points, light settings) and 2.9 min (16 atoms, 126 k-points) on 16 vCPUs (AMD EPYC).", "r²SCAN relaxation, 2 runs (spin-polarised, 7 steps): 47 s (8 atoms, 256 k-points) and 2.5 min (16 atoms, 72 k-points) on 16 vCPUs.", "r²SCAN single point (8 atoms, 72 k-points, light settings): 4 s on 4 vCPUs (AMD EPYC).", "r²SCAN single point with band energies, 2 runs (16 atoms, 126 k-points, spin-polarised): 2.3 min (bands at 39 k-points) and 3.7 min (bands at 151 k-points) on 16 vCPUs.", "Together these used 3.9 vCPU-hours."]}}